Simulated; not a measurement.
{"film": "organosilicate glass (SiCOH) with one methyl group to each Si", "guest": "V", "charge": "+1", "method": "Plane-wave PAW DFT in our DFT code, at Γ, in fixed periodic cells with one added atom of the guest. Many starts were proposed by a learned potential, and r²SCAN found every structure here, with a cutoff of 330 eV, coarse grids and a held total spin. Energies are single points at those structures, with a free spin and the program's search for lower electronic states, in r²SCAN, r²SCAN+rVV10 and PBEsol at 570 eV, and in HSE06 and DD-PBE0 at 510 eV. (The cutoffs are smooth, and the program's warnings quote their upper ends, 10% higher.) Another method may prefer another site, spin or path than r²SCAN's. DD-PBE0 is PBE0 with 1/ε∞ of exact exchange, here 0.47. A full shell with a wide gap was tested for a magnetic state only in r²SCAN. There is no spin–orbit coupling, and no thermal or zero-point term. A cell's highest filled and lowest empty Kohn–Sham levels are given where they lie at the guest, shifted for its images, which can put them outside the gap.", "cells": "The film is modelled by 5 periodic cells, with no surface, which were chosen from 12 for a low energy and a wide gap. Each was built from chosen groups, with no dangling bond, by Wooten, Winer and Weaire's bond switching on our own rough springs, at a chosen 1.3 g/cm³, so its chemistry is assumed, and a deposited film has more defects. The learned potential PET-MAD-S 1.6 then relaxed each, with or without a brief anneal, and kept whichever of 70 or more local disturbances lowered it, and r²SCAN+rVV10 relaxed it to zero stress. This record uses 3 of them.", "check_against_measurements": "This film and charge haven't been checked. In the method's main check, which it missed, singly charged ions' barriers in SiO₂ and As₂Se₃ were about a quarter too low. Six looser comparisons were from 56% too low to 31% too high, and four disputed or doubtful measurements were missed by factors of 2 to 9.", "known_errors": "Cells' barriers scatter by a median 21% of their mean. A missed chain leaves a barrier too high, and a missed site too low. Searched twice as hard from another seed, 11 barriers under 2.8 eV moved by a mean of 7% (37% at worst). Higher ones are usually too high: 11 moved by a mean of 12% (39% at worst), mostly downwards. The RPA, at r²SCAN's structures, differed from 113 full shells' barriers by a mean of 4%, and VASP's r²SCAN from 14 barriers by 1%. In cells four times as large, 9 barriers at charge +1 moved by a mean of 1.4%, and 3 other saddles weren't found again. Real films have rarer and deeper traps, and other defects, than a few small cells do.", "film_alone": {"atoms_in_a_cell": {"Si": 22, "C": 22, "O": 33, "H": 66}, "density_g_per_cm3": 1.5, "r²SCAN_permittivity_at_Γ_as_a_median_of_three_cells": {"static": 3.07, "optical": 2.14}, "gap_at_Γ_eV": {"r²SCAN": 6.06, "r²SCAN+rVV10": 5.91, "PBEsol": 5.47, "HSE06": 6.88, "DD-PBE0": 9.55}}, "definitions": "A cell's barrier is the highest top on the lowest chain of hops found that takes the guest from its lowest site to a site at least 10 Å away, and counts from the lowest site. The search, in r²SCAN, pulled the guest from the low sites in many directions, ran elastic bands between some of them, converged the saddles that mattered, and relaxed to both sides of each. The other methods were run only at the first site and r²SCAN's one or two highest tops, so they can miss their own highest. It's that atom's own barrier, with no field and no other defect. The charge is the whole cell's, and the barrier has no correction for its images. The film's strain energy is that of its atoms as they stand, with the guest taken away, over the untouched film. Its lasting change compares the last site with the first, each emptied and relaxed. Two of the film's atoms count as bonded up to 0.33 Å over their covalent radii's sum, unless both are Si, Ge, B or P and they share two or more N, O or C neighbours. A bond is listed as broken or made only if their distance also changes by over 0.5 Å, and a metal's contacts with metals, Si or Ge aren't listed.", "this_charge's_mean_energy_over_the_stablest_at_mid-gap_eV": {"r²SCAN": 0.0, "HSE06": 0.0}, "mean_barrier_eV": {"r²SCAN": 1.29, "r²SCAN+rVV10": 1.33, "PBEsol": 1.35, "HSE06": 1.22, "DD-PBE0": 1.23}, "methods_spread_percent_of_r²SCAN's": 10, "methods_agree_on_the_cells'_order": true, "rates": {"about": "log₁₀ of the rate a second of such a move, from each method's mean barrier, with an assumed prefactor of 10¹³ a second, no field, and the film and the charge unchanged. An error of 0.2 eV is 1.5 powers of ten at 400 °C.", "100 °C": {"r²SCAN": -4.4, "r²SCAN+rVV10": -5.0, "PBEsol": -5.2, "HSE06": -3.5, "DD-PBE0": -3.6, "r²SCAN's_slowest_and_fastest_cells": [-11.0, 3.1]}, "400 °C": {"r²SCAN": 3.3, "r²SCAN+rVV10": 3.0, "PBEsol": 2.9, "HSE06": 3.9, "DD-PBE0": 3.8, "r²SCAN's_slowest_and_fastest_cells": [-0.3, 7.5]}}, "by_cell": {"cell 1": {"search": "157 pulls and 7 bands met 147 sites and 20 converged saddles, in 10,505 force calls, of which the last 4,082 gained little or nothing.", "barrier_eV": {"r²SCAN": 1.78, "r²SCAN+rVV10": 1.84, "PBEsol": 1.82, "HSE06": 1.69, "DD-PBE0": 1.71}, "r²SCAN": {"lowest_site": {"film's_bonds_changed": "none", "neighbours_Å": "O 2.19, O 2.21, O 2.21, O 2.22", "guest's_Bader_charge_e": 0.95, "cell's_moment_μB": 4.0, "guest's_Hirshfeld_moment_μB": 3.44, "highest_filled_level": {"over_the_film's_valence_edge_eV": 3.04, "share_on_the_guest": 0.83}, "film's_strain_energy_eV": 0.6, "atoms_within_3.6_Å_of_the_guest_xyz": "O -1.53 -0.40 1.52; O -1.34 0.15 -1.75; O 1.82 0.01 -1.25; O 0.88 0.11 2.04; Si -0.60 0.11 2.79; Si 3.00 -0.79 -0.37; O 0.46 1.87 -2.52; Si -2.28 -1.21 -1.86; Si -1.14 1.60 -2.52; O 2.38 -2.19 0.15; Si 1.97 1.38 -2.19; Si -2.72 -1.51 1.18; O -3.00 -1.39 -0.41; O -1.69 2.76 0.94; O 3.27 0.13 0.95; Si 2.50 0.36 2.36; O -1.28 -2.43 -2.14"}, "highest_top": {"distance_from_the_lowest_site_Å": 5.6, "film's_bonds_changed_since_then": "none", "neighbours_Å": "H 2.02, O 2.21, H 2.21, H 2.29", "guest's_Bader_charge_e": 0.96, "cell's_moment_μB": 4.0, "guest's_Hirshfeld_moment_μB": 3.52, "highest_filled_level": {"over_the_film's_valence_edge_eV": 2.11, "share_on_the_guest": 0.85}, "lowest_empty_level": {"over_the_film's_valence_edge_eV": 3.64, "share_on_the_guest": 0.8}, "film's_strain_energy_eV": 0.65, "atoms_within_3.6_Å_of_the_guest_xyz": "H 1.22 -0.06 1.61; O -1.61 1.51 0.09; H -0.03 0.08 -2.21; H 1.36 1.62 0.86; C 1.89 0.80 1.35; H 1.14 -1.80 -1.34; C -0.90 0.70 -2.50; Si -2.30 0.86 -1.29; O -2.70 -0.62 -0.79; O 2.83 0.19 -1.19; H 1.32 -2.80 0.14; C 1.20 -2.82 -0.95; H -0.50 1.68 -2.78; H -0.75 1.09 3.02; H 2.15 1.16 2.35; Si 3.37 0.28 0.34; H -2.07 -0.05 2.71; Si -2.41 2.04 1.48; C -1.82 1.00 2.88; H 0.27 -3.35 -1.18"}, "hops": [{"top_eV": 0.65, "neighbours_at_the_top_Å": "O 2.18, O 2.18, O 2.19, O 2.45, O 2.66", "next_site_eV": 0.42, "neighbours_there_Å": "O 2.15, O 2.16, O 2.16, O 2.18", "guest_moves_Å": 2.2, "film's_largest_move_Å": 1.0, "lesser_sites_passed": 1}, {"top_eV": 1.55, "top_is": "the highest point of a pull or a band, as no saddle converged", "neighbours_at_the_top_Å": "H 2.08, O 2.14, O 2.17, O 2.75", "next_site_eV": 1.31, "neighbours_there_Å": "H 2.13, O 2.16, O 2.21, H 2.27", "guest_moves_Å": 3.0, "film's_largest_move_Å": 1.0}, {"top_eV": 1.78, "neighbours_at_the_top_Å": "H 2.02, O 2.21, H 2.21, H 2.29", "next_site_eV": 0.92, "neighbours_there_Å": "H 2.09, H 2.10, O 2.22, O 2.23, H 2.38", "guest_moves_Å": 3.7, "film's_largest_move_Å": 1.5, "lesser_sites_passed": 2}, {"top_eV": 1.71, "neighbours_at_the_top_Å": "H 2.13, O 2.31, H 2.33, O 2.75", "next_site_eV": 1.15, "neighbours_there_Å": "O 2.12, O 2.19, H 2.33", "guest_moves_Å": 2.6, "film's_largest_move_Å": 1.6}, {"top_eV": 1.45, "neighbours_at_the_top_Å": "H 2.08, O 2.09, H 2.16", "next_site_eV": 1.0, "neighbours_there_Å": "H 1.97, H 2.01, O 2.21, O 2.22, O 2.55", "guest_moves_Å": 4.0, "film's_largest_move_Å": 1.7, "lesser_sites_passed": 5}, {"top_eV": 1.76, "neighbours_at_the_top_Å": "H 1.88, H 2.09, O 2.20, H 2.35", "next_site_eV": 1.19, "neighbours_there_Å": "H 2.04, H 2.13, H 2.17, O 2.19, O 2.21, H 2.21", "guest_moves_Å": 2.0, "film's_largest_move_Å": 1.7}], "film's_bonds_changed_at_the_end": "none", "lasting_change_in_the_film_eV": 0.0}}, "cell 2": {"search": "228 pulls and 7 bands met 149 sites and 39 converged saddles, in 9,225 force calls, of which the last 4,032 gained little or nothing.", "barrier_eV": {"r²SCAN": 0.73, "r²SCAN+rVV10": 0.75, "PBEsol": 0.9, "HSE06": 0.7, "DD-PBE0": 0.63}, "r²SCAN": {"lowest_site": {"film's_bonds_changed": "none", "neighbours_Å": "H 2.06, O 2.15, O 2.17, O 2.22", "guest's_Bader_charge_e": 0.94, "cell's_moment_μB": 4.0, "guest's_Hirshfeld_moment_μB": 3.42, "highest_filled_level": {"over_the_film's_valence_edge_eV": 2.32, "share_on_the_guest": 0.79}, "lowest_empty_level": {"over_the_film's_valence_edge_eV": 4.63, "share_on_the_guest": 0.57}, "film's_strain_energy_eV": 0.68, "atoms_within_3.6_Å_of_the_guest_xyz": "H 0.22 1.61 1.26; O 1.48 -1.16 1.03; O -1.55 0.74 -1.32; O -0.38 -1.42 -1.67; C 1.19 1.48 1.80; H 0.97 2.19 -1.35; Si 2.43 0.17 1.34; Si -1.14 -0.26 -2.58; O -0.31 -2.99 0.37; Si 0.67 -2.52 1.59; H 0.90 1.32 2.85; Si -0.31 -3.03 -1.25; O 3.26 0.55 0.02; Si -2.78 1.73 -0.83; H 2.27 -0.59 -2.49; H 1.66 2.46 1.73; O -2.11 2.73 0.24; O -0.02 0.49 -3.46; H -1.36 -1.82 2.69; H 0.58 3.53 -0.26"}, "highest_top": {"distance_from_the_lowest_site_Å": 3.4, "film's_bonds_changed_since_then": "none", "neighbours_Å": "H 2.07, O 2.13, H 2.25, O 2.28, O 2.50", "guest's_Bader_charge_e": 0.98, "cell's_moment_μB": 4.0, "guest's_Hirshfeld_moment_μB": 3.41, "highest_filled_level": {"over_the_film's_valence_edge_eV": 2.9, "share_on_the_guest": 0.81}, "lowest_empty_level": {"over_the_film's_valence_edge_eV": 4.57, "share_on_the_guest": 0.7}, "film's_strain_energy_eV": 0.93, "atoms_within_3.6_Å_of_the_guest_xyz": "H -1.81 0.50 0.87; O 2.07 -0.29 -0.40; H -0.53 1.72 1.35; O 0.98 -1.17 1.69; C -1.54 1.57 0.93; O -0.22 -0.20 -2.48; Si 2.05 -1.67 0.52; O -2.36 -0.97 -1.32; O -0.69 2.20 -1.73; Si 0.20 1.36 -2.80; Si -1.80 2.56 -0.60; Si 2.87 0.74 -1.44; O 1.76 1.44 -2.39; Si -1.59 -1.06 -2.76; H -2.23 1.91 1.71; C 1.42 -3.05 -0.51; H 1.35 -2.72 -1.55; H 0.43 -3.39 -0.20; Si 0.25 -1.58 3.14; H -1.80 -0.20 3.09"}, "hops": [{"top_eV": 0.63, "neighbours_at_the_top_Å": "O 2.20, O 2.25, O 2.34, O 2.41, H 2.43", "next_site_eV": 0.12, "neighbours_there_Å": "O 2.16, O 2.21, O 2.22, O 2.37", "guest_moves_Å": 1.8, "film's_largest_move_Å": 1.2}, {"top_eV": 0.73, "neighbours_at_the_top_Å": "H 2.07, O 2.13, H 2.25, O 2.28, O 2.50", "next_site_eV": 0.04, "neighbours_there_Å": "H 2.03, O 2.14, O 2.18, O 2.21, H 2.28", "guest_moves_Å": 3.0, "film's_largest_move_Å": 1.3, "lesser_sites_passed": 3}, {"top_eV": 0.6, "neighbours_at_the_top_Å": "H 2.01, H 2.14, O 2.21, H 2.24, O 2.24, H 2.27", "next_site_eV": 0.15, "neighbours_there_Å": "H 2.12, H 2.13, O 2.13, H 2.19, O 2.21, H 2.30", "guest_moves_Å": 3.1, "film's_largest_move_Å": 2.3, "lesser_sites_passed": 4}, {"top_eV": 0.51, "neighbours_at_the_top_Å": "H 2.06, O 2.16, H 2.19, H 2.21, H 2.21", "next_site_eV": 0.25, "neighbours_there_Å": "H 2.03, H 2.10, H 2.12, H 2.15, O 2.15", "guest_moves_Å": 3.0, "film's_largest_move_Å": 1.0, "lesser_sites_passed": 2}, {"top_eV": 0.6, "neighbours_at_the_top_Å": "H 2.04, O 2.11, H 2.11, H 2.25", "next_site_eV": 0.31, "neighbours_there_Å": "H 2.11, O 2.13, H 2.13, O 2.15", "guest_moves_Å": 1.9, "film's_largest_move_Å": 0.9}, {"top_eV": 0.72, "neighbours_at_the_top_Å": "H 2.05, O 2.10, H 2.25, O 2.73", "next_site_eV": 0.31, "neighbours_there_Å": "H 2.14, O 2.23, O 2.25, O 2.27", "guest_moves_Å": 2.9, "film's_largest_move_Å": 1.5, "lesser_sites_passed": 4}], "film's_bonds_changed_at_the_end": "none", "lasting_change_in_the_film_eV": 0.0}}, "cell 3": {"search": "164 pulls and 10 bands met 125 sites and 17 converged saddles, in 8,361 force calls, of which the last 4,484 gained little or nothing.", "barrier_eV": {"r²SCAN": 1.36, "r²SCAN+rVV10": 1.39, "PBEsol": 1.32, "HSE06": 1.28, "DD-PBE0": 1.35}, "r²SCAN": {"lowest_site": {"film's_bonds_changed": "none", "neighbours_Å": "O 2.15, O 2.18, O 2.21, O 2.24", "guest's_Bader_charge_e": 0.93, "cell's_moment_μB": 4.0, "guest's_Hirshfeld_moment_μB": 3.46, "highest_filled_level": {"over_the_film's_valence_edge_eV": 2.92, "share_on_the_guest": 0.87}, "film's_strain_energy_eV": 0.72, "atoms_within_3.6_Å_of_the_guest_xyz": "O 1.84 0.41 1.03; O 0.67 -1.47 -1.46; O -1.54 -0.33 -1.55; O -0.35 1.34 1.76; Si -0.82 -1.68 -2.17; Si 1.25 1.45 2.17; H -1.70 2.38 -0.24; O -2.65 0.29 1.45; Si 3.14 0.35 -0.02; H 2.23 1.31 -2.09; Si -1.81 1.17 2.53; Si 2.13 -2.24 -1.31; Si -2.80 0.73 -1.72; O 3.13 -1.16 -0.63; C -2.22 2.40 -1.20; H -0.05 -2.25 2.79"}, "highest_top": {"distance_from_the_lowest_site_Å": 3.7, "film's_bonds_changed_since_then": "none", "neighbours_Å": "H 2.04, H 2.08, O 2.13, H 2.15, H 2.41", "guest's_Bader_charge_e": 0.98, "cell's_moment_μB": 4.0, "guest's_Hirshfeld_moment_μB": 3.45, "highest_filled_level": {"over_the_film's_valence_edge_eV": 2.18, "share_on_the_guest": 0.81}, "lowest_empty_level": {"over_the_film's_valence_edge_eV": 3.72, "share_on_the_guest": 0.67}, "film's_strain_energy_eV": 0.59, "atoms_within_3.6_Å_of_the_guest_xyz": "H -1.87 0.01 -0.82; H 0.54 -1.14 1.66; O -0.08 2.08 0.45; H 1.88 -0.03 1.05; H 1.63 -1.10 -1.38; C 1.41 -0.51 1.93; C -1.81 0.92 -1.46; H -0.23 -2.71 0.17; H 0.24 -1.09 -2.52; H -1.33 0.69 -2.41; Si -1.22 2.52 -0.68; C 1.33 -1.02 -2.44; H -1.59 -2.72 -0.99; H 2.15 -1.22 2.28; O 1.30 1.82 -2.60; C -1.12 -3.26 -0.17; Si 0.90 0.71 3.26; H -2.87 1.06 -1.66; Si 0.88 3.08 1.40"}, "hops": [{"top_eV": 0.92, "top_is": "the highest point of a pull or a band, as no saddle converged", "neighbours_at_the_top_Å": "H 2.12, O 2.18, O 2.22, H 2.26, O 2.75", "next_site_eV": 0.7, "neighbours_there_Å": "H 2.08, H 2.14, O 2.15, O 2.20, H 2.21", "guest_moves_Å": 2.3, "film's_largest_move_Å": 1.6, "lesser_sites_passed": 1}, {"top_eV": 1.36, "neighbours_at_the_top_Å": "H 2.04, H 2.08, O 2.13, H 2.15, H 2.41", "next_site_eV": 0.33, "neighbours_there_Å": "H 2.06, O 2.18, O 2.21, O 2.26", "guest_moves_Å": 3.1, "film's_largest_move_Å": 2.3, "lesser_sites_passed": 1}, {"top_eV": 1.16, "neighbours_at_the_top_Å": "H 1.94, O 2.24, H 2.25, O 2.26", "next_site_eV": 0.87, "neighbours_there_Å": "H 2.02, H 2.14, O 2.23, O 2.23, H 2.27", "guest_moves_Å": 1.9, "film's_largest_move_Å": 3.3, "lesser_sites_passed": 2}, {"top_eV": 1.15, "neighbours_at_the_top_Å": "H 2.06, H 2.09, O 2.24, H 2.25, O 2.64", "next_site_eV": 0.8, "neighbours_there_Å": "H 2.17, H 2.21, O 2.26, O 2.27, H 2.40", "guest_moves_Å": 1.5, "film's_largest_move_Å": 1.6, "lesser_sites_passed": 1}, {"top_eV": 1.18, "neighbours_at_the_top_Å": "H 2.15, O 2.25, H 2.40, O 2.42", "next_site_eV": 0.86, "neighbours_there_Å": "H 2.15, H 2.17, O 2.17, O 2.19", "guest_moves_Å": 2.2, "film's_largest_move_Å": 1.6, "lesser_sites_passed": 1}, {"top_eV": 1.03, "neighbours_at_the_top_Å": "H 2.08, O 2.12, O 2.16", "next_site_eV": 0.92, "neighbours_there_Å": "H 1.99, O 2.10, O 2.16, H 2.21", "guest_moves_Å": 1.2, "film's_largest_move_Å": 1.1}], "film's_bonds_changed_at_the_end": "none", "lasting_change_in_the_film_eV": 0.16}}}, "run_times": ["further relaxations at one charge, in r²SCAN at the searches' cutoff, in our DFT code, 3 runs (144 atoms): 161 to 235 s each on one H100.", "a stretch of the search for hops, in r²SCAN at the searches' cutoff, in our DFT code, 3 runs (144 atoms): 1,948 to 2,455 s each on one H100.", "single points in r²SCAN, with the search for lower states, in our DFT code, 10 runs (143 to 144 atoms): 82 to 786 s each on 8 vCPUs (AMD EPYC 9755).", "single points in r²SCAN, then r²SCAN+rVV10, then PBEsol, with the search for lower states, in our DFT code, 9 runs (144 atoms): 226 to 716 s each on 8 vCPUs (AMD EPYC 9755).", "single points in HSE06, then DD-PBE0, with the search for lower states, in our DFT code, 9 runs (144 atoms): 35 to 59 s each on one H100.", "relaxations of the film with the guest taken out, in r²SCAN at the searches' cutoff, in our DFT code, 3 runs (143 atoms): 274 to 402 s each on 4 vCPUs (AMD EPYC 9755).", "bands that could complete a lower chain, in r²SCAN at the searches' cutoff, in our DFT code (144 atoms): 46 s on one H100."]}